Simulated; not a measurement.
{"formula": "InSnBr2Cl", "space_group": "Imm2", "property": "effective masses", "method": {"name": "r²SCAN+rVV10 without spin–orbit coupling or phonons, as the bare bands' conductivity masses, averaged over each edge's carriers at 300 K", "program": "The DFT code and BoltzTraP2 26.3.1", "known_error": "In our tests against HSE06 with spin–orbit coupling, r²SCAN's mean masses were 8% off for the electrons of 12 semiconductors and 13% off for the holes of nine, which were mostly too light."}, "notes": ["A carrier's mass is the harmonic mean over directions.", "The distance to the next band is the least at one k-point, among the states within 0.1 eV of the edge.", "Spin–orbit coupling on its heavy atoms can change the masses markedly.", "Coordinates of k are in the reciprocal axes of the conventional cell."], "caution": "The crystal's structure or ground state is in some doubt; see the notes after the results.", "values": {"electron_mass_mₑ": 0.26, "electron_masses_by_direction_mₑ": {"along c": 0.11, "along a": 0.49, "along b": 1.9}, "electron_density_of_states_mass_mₑ": 0.55, "effective_density_of_conduction_states_at_300_K_per_cm3": 1e+19, "conduction_bottom_at": "zone-boundary point k = (0, 1, 0)", "distance_to_the_next_conduction_band_eV": 0.95, "hole_mass_mₑ": 0.31, "hole_masses_by_direction_mₑ": {"along c": 0.13, "along b": 0.81, "along a": 0.95}, "hole_density_of_states_mass_mₑ": 0.46, "effective_density_of_valence_states_at_300_K_per_cm3": 8e+18, "valence_top_at": "zone-boundary point k = (0, 1, 0)", "distance_to_the_next_valence_band_eV": 1.53}, "structure": {"cell": {"a": 4.346, "b": 9.436, "c": 7.104}, "sites": [["In", "2a", 0, 0, 0], ["Sn", "2a", 0, 0, 0.4136], ["Br", "4d", 0, 0.2923, 0.8294], ["Cl", "2b", 0, 0.5, 0.2903]], "relaxed_in": "r²SCAN+rVV10", "starting_structure": "a calculated one, made by putting other elements into a structure from the Materials Project or the Crystallography Open Database and relaxing it with the learned potential PET-OMat"}, "ground_state": {"method": "r²SCAN+rVV10", "program": "dft", "energy_above_hull_meV_per_atom": 47, "magnetic_order": "none"}, "notes_on_the_results": {"notes": ["The remaining notes are on the crystal's structure and ground state.", "The crystal's relaxation began in space group P1 with 5 atoms in the primitive cell, and ended within 0.03 Å of the higher symmetry of space group Imm2.", "At its size, the gap in r²SCAN+rVV10 is typically 20 to 40% too narrow, by our tests, and can be under half the real one."]}, "run_times": {"this_property": ["r²SCAN+rVV10 single point with band energies, 5 runs (5 atoms, 175 k-points): from 5 s (bands at 194 k-points) to 18 s (bands at 320 k-points) on 16 vCPUs, summing to 42 s.", "BoltzTraP2, band interpolation and Boltzmann transport (5 atoms, 2 bands, 657 irreducible k-points): 13 s on 4 vCPUs (AMD EPYC).", "Together these used 12 vCPU-minutes."]}}